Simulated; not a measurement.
{"formula": "Ni5Pt4Au", "space_group": "P4/mmm", "property": "electric field gradients and quadrupole couplings", "method": {"name": "r²SCAN", "program": "our DFT code", "known_error": "These runs use our DFT code's usual PAW data, as the ground state did."}, "notes": ["The gradients are for atoms at rest. Vzz is the tensor's principal value of largest size. A coupling is the size of eQVzz/h, for the isotope's tabulated quadrupole moment Q (Stone, IAEA, INDC(NDS)-0833, 2021). A site's number counts its element's sites in the structure's order.", "Spin–orbit coupling is left out, which can move the gradients at and beside Pt and Au. In our tests it moved some heavy elements' by next to nothing, and Bi's in Bi₂Se₃ by over half.", "The gradients are those of the magnetic state, whose order, uneven filling of the orbitals or slight distortion can give a site a gradient or an asymmetry that the structure's symmetry forbids. Where it makes a site's atoms differ, the largest is given. An NQR line leaves out the hyperfine field of that order, which would split it.", "The remaining notes are on the crystal's structure and ground state.", "r²SCAN can give a metal moments that are too large, or that the real one lacks, and can choose the wrong order."], "caution": "The crystal's structure or ground state is in some doubt; see the notes after the results.", "structure": {"cell": {"a": 2.724, "c": 17.915}, "sites": [["Ni", "1a", 0, 0, 0], ["Ni", "2g", 0, 0, 0.1982], ["Ni", "2g", 0, 0, 0.3945], ["Pt", "2h", 0.5, 0.5, 0.099], ["Pt", "2h", 0.5, 0.5, 0.297], ["Au", "1d", 0.5, 0.5, 0.5]], "relaxed_in": "r²SCAN", "starting_structure": "a calculated one from the Alexandria database"}, "values": {"sites": {"Ni1": {"Vzz_1e21_V_per_m2": 3.32, "asymmetry": 0.0, "isotope": "61Ni", "quadrupole_coupling_size_MHz": 13.0, "highest_NQR_line_MHz": 6.51}, "Ni2": {"Vzz_1e21_V_per_m2": 3.4, "asymmetry": 0.0, "isotope": "61Ni", "quadrupole_coupling_size_MHz": 13.3, "highest_NQR_line_MHz": 6.67}, "Ni3": {"Vzz_1e21_V_per_m2": 1.59, "asymmetry": 0.0, "isotope": "61Ni", "quadrupole_coupling_size_MHz": 6.22, "highest_NQR_line_MHz": 3.11}, "Pt1": {"Vzz_1e21_V_per_m2": 5.49, "asymmetry": 0.0}, "Pt2": {"Vzz_1e21_V_per_m2": 4.59, "asymmetry": 0.0}, "Au": {"Vzz_1e21_V_per_m2": 6.83, "asymmetry": 0.0, "Vzz_axis": "along c", "isotope": "197Au", "quadrupole_coupling_size_MHz": 90.3, "highest_NQR_line_MHz": 45.1}}}, "ground_state": {"method": "r²SCAN", "program": "our DFT code", "energy_above_hull_meV_per_atom": 32, "magnetic_order": "ferromagnetic", "kind_of_order_is_decided_in_this_method": false}, "notes_on_the_results": {"notes": ["By Löwdin's projections in our DFT code, Au's d orbitals hold 9.70 electrons, and dxy + dx²−y² − (dxz + dyz)/2 − dz² is 0.00, with z along the axis of Vzz. These counts move charge from anions to cations, so they compare only between sites with like neighbours, and to about 0.03 electron. A positive imbalance makes Vzz more positive, but uneven p orbitals, which aren't counted, often outweigh it.", "The gradient at Pt1 and Pt2 is what is left of large parts that cancel.", "The gradient at Au is less sure than the known error says. Those of linear gold(I) were 11 to 38% too small, and those of square-planar gold(III) up to 1.9 mm/s off, most of all where the measured one is near zero.", "The gradient at Ni1, Ni2 and Ni3 is less sure than the known error says. In our repeats of gradients over 0.3 × 10²¹ V/m² that passed our other checks, our DFT code's and VASP's sizes differed by over a quarter at 17 of 48 sites of Ni, against 4% of the sites of most other elements.", "At Ni1, Ni2, Ni3, Pt1 and Pt2, a coarser mesh of k-points may change the gradient by up to a quarter, or by 0.04 × 10²¹ V/m² where it is small.", "We haven't compared a gradient at Pt1 and Pt2 with measurement, so the known error doesn't cover it.", "The remaining notes are on the crystal's structure and ground state.", "The magnetic order is undecided, since the lowest states are too close to rank with confidence."]}, "run_times": {"this_property": ["Our DFT code, r²SCAN single point with electric field gradients (10 atoms, 2,904 k-points, spin-polarised): 74 s on 16 vCPUs (Intel Xeon).", "Our DFT code, r²SCAN single point with electric field gradients on a coarser k-mesh as a check (10 atoms, 1,444 k-points, spin-polarised): 8.9 min on 4 vCPUs (Intel Xeon).", "Our DFT code, r²SCAN single point (10 atoms, 676 k-points, spin-polarised): 2.5 min on 4 vCPUs (AMD EPYC).", "Together these used 66 vCPU-minutes."]}}